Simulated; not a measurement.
{"reaction": "GeH2(SMe2) → GeH2 + Me2S", "what": "Loss of SMe2 from (dimethyl sulfide)dihydridogermanium as a neutral molecule, in the gas", "ligands": {"SMe2": "dimethyl sulfide"}, "about": "Each species is calculated as one uncharged molecule in vacuum, in its lowest form found, whatever its form in a real solid, liquid or vapour. Molecules are chosen to fill series, and some have never been made.", "series": ["Loss of SMe2 from MH2(SMe2) as a neutral molecule, in the gas", "Loss of L from GeH2L as a neutral molecule, in the gas"], "method": {"program": "The DFT code, in Gaussian basis sets, with all electrons and scalar relativity (X2C).", "structures": "Shapes, conformers and spins were searched with the learned potential OrbMol-v2. The lowest few of each spin were then relaxed in PBE0-D3(BJ), which also gave the harmonic vibrations. That used x2c-TZVPPall on C and H, and the energies' basis on other atoms.", "energies": "Single points on those structures, each with a search for lower electronic states, in x2c-TZVPPall (quadruple zeta from K on) with added diffuse functions, and with no counterpoise correction. Open shells are unrestricted, and so is a singlet where that lowers it. Each species has the spin that is lowest in ωB97M-V, which is the main method. ωB97M(2) is a double hybrid.", "CCSD(T)": "On restricted Hartree–Fock orbitals, in x2c-TZVPPall, plus MP2's change on going to x2c-QZVPPall with added diffuse functions. Hf to Hg instead have cc-pwCVTZ-PP and cc-pwCVQZ-PP, with core potentials. The valence is correlated, with any shells just under it, and the rest is frozen. It isn't extrapolated to a complete basis.", "thermal_terms": "An ideal gas at 1 bar, of rigid rotors with PBE0-D3(BJ)'s unscaled harmonic vibrations. The entropy of modes under about 100 cm⁻¹ is damped by Grimme's formula. Only one conformer counts, so entropies and free energies of floppy molecules are rough. All the methods share these terms, and the spin–orbit shift.", "charges_and_bond_orders": "Intrinsic charges and spin populations come from the DFT code's own form of intrinsic atomic orbitals, and bond orders are Wiberg–Mayer indices in similar orbitals.", "spin_orbit_coupling": "Only degenerate radicals' first-order lowering is counted, from their PBE0 orbitals, or for a free atom from the DFT code's built-in PBE atom."}, "check_against_measurements": "This reaction counts as unchecked, as the check had too few cases like it. On 25 measured binding enthalpies of neutral ligands (mostly CO on transition metals, and amines and ethers on group 13), ωB97M-V is off by a mean of 13 kJ/mol (12%), and misses the marks that were set beforehand.", "check_of_the_search": "Of 139 random reactions that were searched again, with 2.5 times the effort and other random starts, 0 of 263 species and 2 of 32 saddles came out over 4 kJ/mol lower. The largest fall in a barrier was 41 kJ/mol (13%). The reaction enthalpies moved by a mean of 0.1 kJ/mol (0.04%). That leaves out 1 whose repeat hadn't ended.", "products_less_reactants": {"enthalpy_at_298_K_kJ_per_mol": {"ωB97M-V": 92.8, "PBE0-D3(BJ)": 109.0, "r²SCAN-D4": 114.8, "ωB97M(2)": 97.8, "CCSD(T)": 94.3}, "agreement": "The 5 values agree on its sign. They span 22 kJ/mol, or 24% of ωB97M-V's.", "its_parts_kJ_per_mol": {"ωB97M-V electronic energy": 101.5, "spin–orbit shift": 0.0, "PBE0-D3(BJ) zero-point energy": -11.6, "heating to 298 K": 2.8}, "PBE0-D3(BJ)_entropy_at_298_K_J_per_mol_K": 139, "ωB97M-V_Gibbs_energy_at_1_bar_kJ_per_mol": {"298 K": 51, "500 K": 23, "700 K": -4}, "D3(BJ)_dispersion's_part_of_PBE0's_value_kJ_per_mol": 10.9}, "the_broken_bond_in_PBE0-D3(BJ)": {"ligand": "SMe2", "distances_Å": {"Ge–S": 2.431}, "bond_order": 0.66, "relaxed_force_constant_N_per_m": 81, "ligand's_intrinsic_charge_e": 0.37, "ligand's_Bader_charge_e": 0.14, "electronic_energy_to_part_the_unrelaxed_fragments_kJ_per_mol": 119, "their_relaxation_afterwards_kJ_per_mol": {"the rest": 0, "the ligand": -1}}, "ceilings_on_the_rate": {"method": "A rough ceiling, as no path was searched: the equilibrium constant, times the rate at which the two products would rejoin if every collision of hard spheres 5 Å across did so, and at most kT/h. A barrier to rejoining, a change of spin or the need to line up makes the real rate lower, perhaps by powers of ten. It's the forward rate alone, in the high-pressure limit, so a small molecule at a reactor's pressure can be far slower, and a surface far faster. The rates aren't checked against measurements, and an error of 10 kJ/mol changes one 8-fold at 300 °C. The methods share their entropies, whose error can be tenfold too, and isn't in the spread.", "200 °C": {"log10_of_the_rate_per_s": {"ωB97M-V": 6.8, "PBE0-D3(BJ)": 5.1, "r²SCAN-D4": 4.4, "ωB97M(2)": 6.3, "CCSD(T)": 6.7}, "spread_across_methods_in_powers_of_ten": 2.4, "in_ωB97M-V": {"set_by": "the products' parting", "ΔH_kJ_per_mol": 91, "log10_of_the_prefactor_of_exp(−ΔH/RT)_per_s": 16.9}}, "300 °C": {"log10_of_the_rate_per_s": {"ωB97M-V": 8.6, "PBE0-D3(BJ)": 7.1, "r²SCAN-D4": 6.6, "ωB97M(2)": 8.1, "CCSD(T)": 8.4}, "spread_across_methods_in_powers_of_ten": 2.0, "in_ωB97M-V": {"set_by": "the products' parting", "ΔH_kJ_per_mol": 90, "log10_of_the_prefactor_of_exp(−ΔH/RT)_per_s": 16.8}}, "400 °C": {"log10_of_the_rate_per_s": {"ωB97M-V": 9.8, "PBE0-D3(BJ)": 8.5, "r²SCAN-D4": 8.1, "ωB97M(2)": 9.4, "CCSD(T)": 9.6}, "spread_across_methods_in_powers_of_ten": 1.7, "in_ωB97M-V": {"set_by": "the products' parting", "ΔH_kJ_per_mol": 88, "log10_of_the_prefactor_of_exp(−ΔH/RT)_per_s": 16.6}}}, "species": [{"species": "GeH2(SMe2)", "name": "(dimethyl sulfide)dihydridogermanium", "formula": "C2H8GeS", "spin": "singlet", "starts_relaxed": {"by the learned potential": 40, "by DFT, until clearly higher": 2}, "in_PBE0-D3(BJ)": {"bonds_to_the_centre": [{"ligand": "H", "count": 2, "distances_Å": {"Ge–H": 1.597}, "bond_order": 0.96, "relaxed_force_constant_N_per_m": 196, "ligand's_intrinsic_charge_e": -0.14}, {"ligand": "SMe2", "count": 1, "distances_Å": {"Ge–S": 2.431}, "bond_order": 0.66, "relaxed_force_constant_N_per_m": 81, "ligand's_intrinsic_charge_e": 0.37}], "angles_degrees": {"H–Ge–H": [93], "H–Ge–S": [85, 86]}, "centre's_charge_e": {"intrinsic": -0.11, "Bader": 0.69}, "dipole_moment_D": 4.34, "highest_filled_level_eV": -5.85, "orbital_gap_eV": 5.32, "zero_point_energy_kJ_per_mol": 238.8, "entropy_at_298_K_J_per_mol_K": 364, "strongest_harmonic_infrared_bands_[cm⁻¹,km/mol]": [[648, 53], [891, 49], [1463, 27], [1839, 305], [1877, 308]], "atoms_Å": "Ge 0.000 0.000 0.000; H 1.459 0.280 -0.586; H -0.706 0.396 -1.368; C 0.827 3.232 -0.777; S -0.089 2.376 0.507; C 1.092 2.484 1.853; H 0.958 4.280 -0.507; H 1.785 2.736 -0.929; H 0.234 3.154 -1.686; H 2.032 2.018 1.559; H 0.665 1.943 2.695; H 1.246 3.527 2.126"}}, {"species": "GeH2", "name": "germylene", "formula": "H2Ge", "spin": "singlet", "spins_tried": ["singlet", "triplet"], "starts_relaxed": {"by the learned potential": 18, "by DFT, until clearly higher": 6}, "in_PBE0-D3(BJ)": {"bonds_to_the_centre": [{"ligand": "H", "count": 2, "distances_Å": {"Ge–H": 1.589}, "bond_order": 0.99, "relaxed_force_constant_N_per_m": 214, "ligand's_intrinsic_charge_e": -0.1}], "angles_degrees": {"H–Ge–H": [91]}, "centre's_charge_e": {"intrinsic": 0.2, "Bader": 0.81}, "dipole_moment_D": 0.24, "highest_filled_level_eV": -6.96, "orbital_gap_eV": 3.93, "zero_point_energy_kJ_per_mol": 28.4, "entropy_at_298_K_J_per_mol_K": 220, "strongest_harmonic_infrared_bands_[cm⁻¹,km/mol]": [[932, 56], [1906, 318], [1917, 357]], "atoms_Å": "Ge 0.000 0.000 0.000; H 1.074 0.072 -1.170; H 0.936 -0.985 0.825"}}, {"species": "Me2S", "name": "dimethyl sulfide", "formula": "C2H6S", "smiles": "CSC", "spin": "singlet"}], "run_times": ["search over shapes, conformers and spins, with the learned potential OrbMol-v2, 3 runs (3 to 12 atoms): 14 to 60 s each on 4 vCPUs (AMD EPYC).", "PBE0-D3(BJ) relaxations and vibrations, in the DFT code, 3 runs (3 to 12 atoms): 12 to 119 s each on 4 vCPUs (AMD EPYC).", "single points in four functionals, with PBE0's charges and bond orders, in the DFT code, 3 runs (3 to 12 atoms): 13 to 88 s each on 4 vCPUs (AMD EPYC).", "CCSD(T) in a triple-zeta basis, and MP2 in a quadruple-zeta one, in the DFT code (12 atoms): 26 s on 16 vCPUs (AMD EPYC).", "CCSD(T) in a triple-zeta basis, and MP2 in a quadruple-zeta one, in the DFT code (3 atoms): 5 s on 4 vCPUs (AMD EPYC).", "CCSD(T) in a triple-zeta basis, and MP2 in a quadruple-zeta one, in the DFT code (9 atoms): 10 s on 8 vCPUs (AMD EPYC).", "PBE0-D3(BJ) single points of the two unrelaxed fragments, in the DFT code (3 atoms): 14 s on 4 vCPUs (AMD EPYC)."]}